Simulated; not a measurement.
{"step": "N• + H₂ → N–H + H", "site": "a dangling bond on N, backed by three Ga", "place": "0.9 Å into the GaN from interface 2, the N face, (000-1), of GaN under SiO₂", "stack": "SiO₂ on the polar faces of GaN", "series": ["the step X• + H₂ → X–H + H (X is the site's own atom), at the dangling bonds in a stack of SiO₂ on the polar faces of GaN"], "model": "The clean cell has 266 atoms and is 11.5 × 11.5 Å in the plane. It repeats 12 Å of GaN and 13 Å of amorphous SiO₂, with no vacuum. In the plane the GaN has r²SCAN's lattice constant (a = 3.184 Å). The film is one small, fully bonded network of about 2.3 g/cm³, which stands in for the glass. Interface 1 has 12 Ga–O bonds to the film. Interface 2 has seven N–Si and four N–Ga bonds to the film, with four Ga atoms in the film beside it. Both faces' bonding was chosen by counting electrons, to fill every bond and to offset the crystal's polarisation. The cell has one threefold Ga atom and three threefold O atoms. The cell is one of 48 networks that were annealed by switching bonds under a model of springs, with six H atoms on chosen sorts of site. The learned potential PET-MAD relaxed the lowest, and r²SCAN chose among eight for a low energy, a clean gap, a small field in the channel and a usual density. The cell was aged until 47 anneals and pushes with PET-MAD proposed nothing that r²SCAN put 0.01 eV lower. r²SCAN then relaxed its atoms and its period. A real interface has many local structures, and this is only one.", "method": "Plane-wave PAW DFT in our DFT code, with waves that fade out about a cutoff of 510 eV and end at 561, the one k-point (¼, ¼, ¼) and 0.01 eV of Gaussian smearing. A model of springs sketched routes for this step, with its possible partners and the sides from which they meet. PET-MAD and another learned potential followed those, and proposed 3 routes. The meta-GGA r²SCAN took a single point at each one's top, and relaxed the ends of each, with all atoms free in a fixed lattice. It ran a climbing-image nudged elastic band of five inner images on 1 of them. The screened hybrid HSE06 then relaxed that route's ends and band again. The values in the double range-separated hybrid HISS and the long-range corrected hybrid LC-ωPBE are single points on HSE06's structures. The values in r²SCAN+rVV10 and the GGA RPBE are single points on r²SCAN's structures. The periodic images of each stage's fitted dipole are removed by this study's own model of layered dielectrics. Every functional's start, top and end were solved with a search for lower electronic states. This is one step at one site of one model, and another mechanism can be lower. The energies have no vibrations, tunnelling or temperature.", "known_errors": "Against 10 measured activation energies of H₂'s reaction with dangling bonds and of the H's loss, with zero-point terms, HSE06 was 0.35 eV off on average (16% of their size). That missed our marks, but beat predicting no change between like cases. The others' mean misses were: HISS 0.36 eV (17%), r²SCAN 0.39 eV (18%). At the Si and Ge of a channel, its barriers counted from H₂ in the gas were on average 0.33 eV too low (21%), and its energies to free an H atom 0.48 eV too high (18%). Some of the measured barriers count from H₂ dissolved in the oxide, which could move that first error by 0.1 eV (6%) either way. Those are all in Si, SiGe, SiC or SiO₂, and no other material's, passivant's or step's energy was checked. In 162 cases drawn at random, a wider search from another seed found a top over 0.1 eV lower in r²SCAN for 11, by up to 1.05 eV (65% of its barrier). In 124 cases, VASP's r²SCAN barrier on the same structures differed by 0.01 eV on average (0.9%). A site alone was relaxed once from the clean stack's structure, with no search for lower forms. ", "notes": ["In HSE06 and r²SCAN the top still has the start's bonds unstretched. They change between other images, where a top of their own wasn't climbed, and could be higher."], "conventions": "The reaction energy is the end's less the start's. Each is this route's own local minimum, with the reactants or the products side by side, and their lowest form can lie well under it. Atoms keep their numbers in the clean stack, but for added ones and the site's own H, which follow those, and z runs across the layers. Each near atom is given in one periodic image, so a bond may cross the cell's edge. An IAO charge is an atom's charge in our DFT code's intrinsic atomic orbitals.", "bonds_in_HSE06": {"broken": ["H267–H268"], "formed": ["N7–H267"]}, "barrier_eV": {"HSE06": 1.09, "HISS": 1.04, "LC-ωPBE": 1.11, "r²SCAN": 1.11, "r²SCAN+rVV10": 1.11, "RPBE": 1.36}, "reverse_barrier_eV": {"HSE06": 1.55, "HISS": 1.52, "LC-ωPBE": 1.67, "r²SCAN": 1.46, "r²SCAN+rVV10": 1.49, "RPBE": 1.57}, "reaction_energy_eV": {"HSE06": -0.46, "HISS": -0.48, "LC-ωPBE": -0.56, "r²SCAN": -0.35, "r²SCAN+rVV10": -0.38, "RPBE": -0.21}, "eV over the neutral dangling bond alone and H₂ in the gas": {"start": {"HSE06": 0.04, "HISS": 0.01, "LC-ωPBE": 0.04, "r²SCAN": -0.01, "r²SCAN+rVV10": -0.11, "RPBE": 0.2}, "top": {"HSE06": 1.12, "HISS": 1.05, "LC-ωPBE": 1.16, "r²SCAN": 1.1, "r²SCAN+rVV10": 1.0, "RPBE": 1.55}, "end": {"HSE06": -0.43, "HISS": -0.47, "LC-ωPBE": -0.51, "r²SCAN": -0.36, "r²SCAN+rVV10": -0.49, "RPBE": -0.02}}, "eV over the neutral passivated site alone and a free H atom": {"start": {"HSE06": 0.48, "HISS": 0.49, "LC-ωPBE": 0.59, "r²SCAN": 0.23, "r²SCAN+rVV10": 0.19, "RPBE": 0.31}, "top": {"HSE06": 1.57, "HISS": 1.53, "LC-ωPBE": 1.7, "r²SCAN": 1.35, "r²SCAN+rVV10": 1.3, "RPBE": 1.67}, "end": {"HSE06": 0.02, "HISS": 0.01, "LC-ωPBE": 0.03, "r²SCAN": -0.12, "r²SCAN+rVV10": -0.19, "RPBE": 0.1}}, "reaction_energy_between_the_separated_parts_eV": {"HSE06": -0.44, "HISS": -0.48, "LC-ωPBE": -0.54, "r²SCAN": -0.25, "r²SCAN+rVV10": -0.3, "RPBE": -0.12}, "agreement_of_the_functionals": {"spread_of_the_barrier": "0.32 eV, or 29% of HSE06's barrier", "all_give_the_reaction_energy_one_sign": true}, "paths": {"HSE06": {"distance_along_it_angstrom": [0.0, 1.72, 3.76, 5.1, 6.41, 8.06, 9.48], "uncorrected_energy_eV": [0.0, 0.25, 1.09, 0.13, -0.25, -0.44, -0.46], "lengths_angstrom": {"N7–H267": [4.72, 3.86, 2.47, 1.05, 1.02, 1.03, 1.03], "H267–H268": [0.74, 0.74, 0.74, 1.36, 2.57, 3.92, 4.72]}}, "r²SCAN": {"distance_along_it_angstrom": [0.0, 1.83, 3.7, 5.05, 6.4, 7.98, 9.37], "uncorrected_energy_eV": [0.0, 0.31, 1.11, 0.22, -0.15, -0.31, -0.35], "lengths_angstrom": {"N7–H267": [4.72, 3.77, 2.48, 1.07, 1.03, 1.03, 1.03], "H267–H268": [0.74, 0.74, 0.74, 1.32, 2.56, 3.84, 4.34]}}}, "hydrogen's_vibrations_in_r²SCAN": {"moving_atoms_with_all_others_held": ["H267", "H268"], "harmonic_modes_per_cm": {"start": [94, 167, 285, 371, 376, 4388], "top": ["432i", 343, 550, 727, 860, 4321], "end": [164, 238, 339, 982, 1051, 3226], "H₂ in the gas": [4437]}, "zero_point_energy_to_add_eV": {"barrier": {"H": 0.07, "D": 0.049}, "top_over_H₂_in_the_gas": {"H": 0.15, "D": 0.1}, "reverse_barrier": {"H": 0.05, "D": 0.035}, "reaction_energy": {"H": 0.02, "D": 0.014}}}, "rates": {"about": "Estimates as (kT/h) exp(−barrier/kT), with any zero-point term above, and with no entropy or tunnelling. They are for atoms that already lie as at that end, so the supply of a reactant isn't in them. A barrier under 0.15 eV has none, nor has a path with no top between its ends, or an end that is held or that lies over a dip. The isotope ratio is from the harmonic partition functions of the modes above. An error of 0.1 eV is a factor of 18 at 125 °C, and of 6 at 400 °C.", "forward at 125 °C": {"log10_per_second": {"HSE06": -1.8, "HISS": -1.1, "LC-ωPBE": -2.0, "r²SCAN": -2.0, "r²SCAN+rVV10": -2.0, "RPBE": -5.2}, "spread_in_decades": 4.1, "rate_over_that_with_D_for_every_moving_H": 1.1}, "forward at 400 °C": {"log10_per_second": {"HSE06": 4.5, "HISS": 4.8, "LC-ωPBE": 4.3, "r²SCAN": 4.3, "r²SCAN+rVV10": 4.3, "RPBE": 2.4}, "spread_in_decades": 2.4, "rate_over_that_with_D_for_every_moving_H": 1.3}, "reverse at 125 °C": {"log10_per_second": {"HSE06": -7.3, "HISS": -7.0, "LC-ωPBE": -8.9, "r²SCAN": -6.2, "r²SCAN+rVV10": -6.6, "RPBE": -7.6}, "spread_in_decades": 2.7, "rate_over_that_with_D_for_every_moving_H": 0.9}, "reverse at 400 °C": {"log10_per_second": {"HSE06": 1.2, "HISS": 1.4, "LC-ωPBE": 0.3, "r²SCAN": 1.8, "r²SCAN+rVV10": 1.6, "RPBE": 1.0}, "spread_in_decades": 1.5, "rate_over_that_with_D_for_every_moving_H": 1.1}}, "electrons_in_HSE06": {"gap of GaN, eV": 3.21, "start": {"iao_charges": {"H267": 0.01, "H268": 0.0, "N7": -0.57}, "hirshfeld_spins": {"N7": 0.76}, "localised orbitals over the valence edge of GaN": [{"eV": 2.29, "spin": "down", "filling": 0.0, "largest_shares": {"N7": 0.69}}]}, "top": {"iao_charges": {"H267": 0.0, "H268": 0.03, "N7": -0.58}, "hirshfeld_spins": {"N7": 0.74}, "localised orbitals over the valence edge of GaN": [{"eV": 2.27, "spin": "down", "filling": 0.0, "largest_shares": {"N7": 0.66}}]}, "end": {"iao_charges": {"H267": 0.33, "H268": 0.04, "N7": -0.83}, "hirshfeld_spins": {"H268": 0.83}}}, "ends_in_HSE06": {"start": [{"atom": "H267", "bonds_angstrom": {"H268": 0.745}}, {"atom": "H268", "bonds_angstrom": {"H267": 0.745}}, {"atom": "N7", "bonds_angstrom": {"Ga19": 1.907, "Ga25": 1.912, "Ga20": 1.913}, "bond_angles_degrees": [116.6, 116.9, 117.4]}], "end": [{"atom": "H267", "bonds_angstrom": {"N7": 1.025}}, {"atom": "H268", "bonds_angstrom": {}}, {"atom": "N7", "bonds_angstrom": {"H267": 1.025, "Ga25": 1.926, "Ga19": 1.926, "Ga20": 1.927}, "bond_angles_degrees": [102.3, 108.2, 109.0, 111.7, 112.2, 112.8]}]}, "near_atoms_in_HSE06_angstrom": {"start": {"H268": [-0.59, 0.77, -2.41], "H267": [-0.54, 0.25, -1.87], "O168": [1.58, 0.19, 0.12], "O172": [0.14, 2.37, 0.17], "O159": [-0.44, -2.28, 0.39], "O171": [-2.24, 0.19, 0.14], "Ga169": [-1.61, 1.93, 0.48], "N7": [-0.55, -0.47, 2.79], "Ga25": [1.26, 0.05, 3.12], "N10": [1.64, 1.79, 2.38], "Ga157": [-2.18, -2.8, 0.3], "N8": [-1.5, 2.48, 2.43], "Ga20": [-1.9, 0.81, 3.22], "H176": [-3.54, 0.34, 1.63], "Ga19": [-0.99, -2.31, 3.05], "O217": [0.39, -2.44, -3.17], "O170": [-3.27, 2.48, -0.01], "N12": [-2.72, -2.75, 2.29], "O230": [0.36, -0.26, -4.71], "O256": [0.14, 2.29, -4.42], "N40": [1.21, 0.04, 5.08], "N35": [-1.89, 0.8, 5.13], "N34": [-1.0, -2.29, 5.02], "Ga52": [-0.56, -0.5, 5.67]}, "top, those over 0.1 Å from the start": {"H268": [0.0, 0.0, 0.0], "H267": [-0.63, -0.23, 0.31], "O168": [1.85, 0.3, -0.02], "O171": [-2.5, 0.32, 0.15], "O170": [-3.18, 2.68, -0.11]}, "end, those over 0.1 Å from the start": {"H268": [-1.7, 2.02, -2.27], "H267": [-0.58, -0.5, 1.56], "N7": [-0.55, -0.47, 2.58]}}, "run_times": ["r²SCAN relaxation in our DFT code (266 atoms): 59 s on 16 vCPUs (AMD EPYC).", "r²SCAN single point with a search for lower states in our DFT code, 5 runs (265 to 267 atoms): 203 to 561 s each on 16 vCPUs (AMD EPYC, Intel Xeon).", "sketches of the reaction's routes from a model of springs: 4 s on 2 vCPUs (AMD EPYC).", "searches for saddles and their ends with a learned potential, and not DFT (267 atoms): 199 s on one shared H100.", "r²SCAN single point in our DFT code, 3 runs (267 atoms): 95 to 150 s each on 16 vCPUs (AMD EPYC, Intel Xeon).", "r²SCAN relaxation of a reaction's end in our DFT code, 7 runs (265 to 267 atoms): 202 to 1,932 s each on 16 vCPUs (AMD EPYC, Intel Xeon).", "search of the reaction's routes with the learned potential PET-MAD (267 atoms): 1,485 s on 16 vCPUs (AMD EPYC).", "r²SCAN elastic band in our DFT code (267 atoms): 2,026 s on 32 vCPUs (AMD EPYC).", "HSE06 relaxation in our DFT code (266 atoms): 371 s on 16 vCPUs (AMD EPYC).", "HSE06 single point with a search for lower states in our DFT code, 5 runs (265 to 267 atoms): 38 to 42 s each on one H200.", "HSE06 relaxation of a reaction's end in our DFT code, 3 runs (265 to 267 atoms): 26 to 27 s each on one H200.", "HSE06 elastic band in our DFT code (267 atoms): 244 s on one H200.", "HISS single point with a search for lower states in our DFT code, 5 runs (265 to 267 atoms): 51 to 93 s each on one H200.", "RPBE single point with a search for lower states in our DFT code, 5 runs (265 to 267 atoms): 166 to 306 s each on 16 vCPUs (AMD EPYC, Intel Xeon).", "r²SCAN+rVV10 single point with a search for lower states in our DFT code, 5 runs (265 to 267 atoms): 204 to 307 s each on 16 vCPUs (AMD EPYC, Intel Xeon).", "LC-ωPBE single point with a search for lower states in our DFT code, 5 runs (265 to 267 atoms): 73 to 93 s each on one H200.", "r²SCAN displacements of hydrogen in our DFT code, 3 runs (267 atoms): 564 to 896 s each on 16 vCPUs (AMD EPYC, Intel Xeon)."]}